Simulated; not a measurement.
{"formula": "YTa7O19", "space_group": "P-6c2", "property": "large polarons", "method": {"name": "r²SCAN, by Fröhlich's model and Feynman's solution of it, from the band masses, the Born charges and the vibrations at Γ", "program": "dft", "known_error": "In our tests on six simple semiconductors and halides, the electrons' coupling lay within 20% of the value that follows from measurements in five (listed by Devreese, arXiv:cond-mat/0004497) and was half of it in CuCl (whose measured phonon we took from memory), and holes, edges of d or f bands and compounds of Pb, Bi or Po weren't tested."}, "notes": ["Spin–orbit coupling is left out. Where an edge is made of the levels of Ta, other than s levels, it can change that carrier's mass severalfold, and the other values change with the mass.", "Masses are in electron masses, at the polar phonons' energy from each band edge, and α is the Fröhlich coupling. The model leaves out short-range forces, which can trap a carrier whatever its α.", "Here k is in the reciprocal vectors of the cell that is given.", "The remaining notes are on the crystal's structure and ground state.", "In a wide-gap oxide of Ti, V, Nb, Ta, Mo or W, the gap in r²SCAN is typically 0 to 15% below the measured edge of absorption, by our tests.", "With spin–orbit coupling a gap in r²SCAN is usually too narrow, so it needn't be nearer the real one than the gap without."], "caution": "The crystal's structure or ground state is in some doubt; see the notes after the results.", "structure": {"cell": {"a": 6.211, "c": 19.904}, "sites": [["Y", "2a", 0, 0, 0], ["Ta", "2c", "1/3", "2/3", 0], ["Ta", "12l", 0.0268, 0.3334, 0.1557], ["O", "4g", 0, 0, 0.1312], ["O", "4h", "1/3", "2/3", 0.1663], ["O", "6k", 0.0447, 0.2899, 0.25], ["O", "12l", 0.0965, 0.378, 0.0559], ["O", "12l", 0.4205, 0.087, 0.6533]], "relaxed_in": "r²SCAN", "starting_structure": "a calculated one from the Materials Project"}, "values": {"electron_frohlich_coupling": null, "electron_polaron_binding_meV": null, "electron_polaron_mass_m_e": null, "hole_frohlich_coupling": null, "hole_polaron_binding_meV": null, "hole_polaron_mass_m_e": null, "mean_longitudinal_polar_phonon_meV": 81}, "ground_state": {"method": "r²SCAN", "program": "dft", "energy_above_hull_meV_per_atom": 0, "magnetic_order": "none"}, "notes_on_the_results": {"notes": ["ε∞ is 5.06 and ε₀ is 38.6, and 1/ε∞ − 1/ε₀, as a mean over directions, is 0.171. The longitudinal polar modes that screen most lie between 47 and 118 meV.", "Electrons, at K: the conductivity mass is 1.5, and α uses ⟨√m⟩² = 4.6, over 2 bands. Summed over the polar modes, α is 4.85, and with a mean phonon of 80 meV the length √(ħ/2mω) is 3.2 Å. The polaron is bound by 416 meV, and its mass is 11. With the band's anisotropy, the coupling is taken to add to the polaron's mass as α = 6.14 would in a round band. The bands' mixing, which is left out, would make the polaron heavier. By direction and band, the masses run from about 0.77 to 10 or more, so one mass stands for them only roughly. The polaron's mass is unsure, since at so strong a coupling it rises steeply with any error in α, and the carrier may trap itself. None of these numbers for the electrons counts as a value, since in r²SCAN another valley at a point near k = (0.47, 0.05, 0), or a flat stretch of the band, lies within 0.05 eV of their edge, and the model leaves that out.", "Holes, at K: the conductivity mass is 2.7, and α uses ⟨√m⟩² = 11. Summed over the polar modes, α is 7.51, and with a mean phonon of 81 meV the length √(ħ/2mω) is 2.1 Å. The polaron is bound by 723 meV, and its mass is 9.7. With the band's anisotropy, the coupling is taken to add to the polaron's mass as α = 4.86 would in a round band. By direction and band, the masses run from about 7.4 to 32 or more, so one mass stands for them only roughly. The polaron's binding and mass are unsure, since so strongly coupled a carrier may well trap itself and hop, which a large polaron's model doesn't describe. None of these numbers for the holes counts as a value, since in some directions their band turns back short of the energy at which its mass is fitted, which can make the conductivity mass several times too light, and since in r²SCAN another valley at Γ, or a flat stretch of the band, lies within 0.05 eV of their edge, and the model leaves that out.", "The remaining notes are on the crystal's structure and ground state.", "The ground state's band edges weren't searched for again with spin–orbit coupling, so its gap with that may be too wide."]}, "run_times": {"this_property": ["r²SCAN DFPT Γ-point phonons, permittivity and Born charges with their ground state (54 atoms, 32 k-points, further k-points of its own for the field's response): 8.9 min on 16 vCPUs (Intel Xeon).", "r²SCAN single point with band energies, 5 runs (54 atoms, 32 k-points): from 14 s (bands at 3 k-points) to 77 s (bands at 56 k-points) on 16 vCPUs (AMD EPYC), summing to 2.7 min.", "Together these used 3.1 vCPU-hours."]}}